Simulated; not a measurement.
{"material": "amorphous Hf₀.₇Si₀.₃O₁.₇₁N₀.₁₉ on 4H-SiC", "family": "amorphous insulators on GaN and silicon carbide", "design": {"channel": "4H-SiC", "host": "Hf", "guest": "Si", "share": 0.3, "nitrogen": 0.1}, "what": "one periodic stack of amorphous Hf₀.₇Si₀.₃O₁.₇₁N₀.₁₉ and 4H-SiC(0001), with two interfaces", "formula": "Hf24C120H24N8O68Si130", "method": "Quenched from the melt with the learned potential PET-MAD, and partly relaxed in r²SCAN with the channel's inner planes held. The barriers use this stack's line-up, HSE06 edges for the channel, and dielectric-dependent PBE0 edges for the vibrating glass. The channel is two mirrored halves, whose backs are capped with hydrogen and face each other across a gap.", "check_against_measurements": {"summary": "Barriers for holes were compared with 18 photoemission values from three groups, mostly of simple oxides on GaN. A change of insulator within one group's values was 0.63 eV off, against 1.03 eV for predicting no change, but among the metal oxides alone it was hardly better than predicting no change. Barriers for electrons failed the same check (1.6 eV off, no better than no change), and oxynitrides, the interface's own dipole and the other properties are unchecked.", "properties": {"barrier for holes": {"bar": "missed, with an error in a change of 0.63 eV, where 0.5 was allowed and predicting no change gives 1.03", "least_change_taken_as_resolved": "0.65 eV"}}, "failed": {"barrier for electrons": "an error in a change of 1.63 eV, against a bar of 0.50 and 1.60 for predicting no change"}}, "known_limit": "Against 12 measured cases on GaN and SiC, ten of this method's conduction edges were within about 0.8 eV, as often high as low. MgO's was about 3 eV too low, and that of an oxide of Al and Ti 1.5 eV too high. So a change in the barrier for electrons between insulators was no better than predicting none.", "caveats": ["By our own rule, a cell is partly crystallised if its cations' strongest Bragg peak is over half a perfect crystal's. Glassy ones have 0.15 to 0.4 of it, and some lie between.", "The hybrid's gaps of these glasses can miss those of real films by about 2 eV either way. Silica's is 9.9 eV against a measured 8.9 (Afanas'ev and Stesmans, 2000), and MgO's barriers on GaN are 2.3 eV for holes and 0.1 for electrons, against a measured 1.2 and 2.8 (Supardan and colleagues, 2019)."], "against_photoemission": "This very pair wasn't compared. In the check's HfO₂ on 4H-SiC, the insulator's conduction edge over the channel's valence edge is 0.23 eV above one group's measured value, and the barrier for holes is 0.57 eV above one group's measured value. Nitrogen moves the valence edge, and this design may miss by another amount.", "quench_ps": 13.8, "partly_crystallised": false, "strongest_bragg_peak_of_the_cations": 0.265, "barriers_ev": {"electrons": 1.343, "holes": 1.647}, "r2scan_gap_at_one_k_point_ev": 1.848, "largest_force_left_ev_angstrom": 0.064, "structure_from_learned_potential": {"lattice_angstrom": [[9.228, 5.328, 0.0], [-9.228, 5.328, 0.0], [0.0, 0.0, 44.183]], "sites_fractional": [["Si", 0.0023, 0.5058, 0.6172], ["Si", 0.1605, 0.8355, 0.6202], ["Si", 0.9958, 0.0087, 0.624], ["Si", 0.1623, 0.3459, 0.6217], ["Si", 0.3332, 0.6731, 0.6197], ["Si", 0.3299, 0.1721, 0.6216], ["Si", 0.4995, 0.5046, 0.621], ["Si", 0.6711, 0.8386, 0.6191], ["Si", 0.5, 0.0041, 0.6124], ["Si", 0.6618, 0.3374, 0.6216], ["Si", 0.8351, 0.668, 0.6254], ["Si", 0.8351, 0.1743, 0.6189], ["C", 0.1691, 0.6753, 0.6047], ["C", 0.3313, 0.0043, 0.6069], ["C", 0.1643, 0.1734, 0.6084], ["C", 0.3342, 0.5063, 0.6065], ["C", 0.5022, 0.8379, 0.6054], ["C", 0.4958, 0.336, 0.6064], ["C", 0.6686, 0.6688, 0.6072], ["C", 0.8336, 0.0061, 0.6057], ["C", 0.6657, 0.1723, 0.6061], ["C", 0.8308, 0.5028, 0.6072], ["C", 0.9953, 0.8385, 0.608], ["C", 0.9982, 0.3376, 0.604], ["Si", 0.167, 0.668, 0.5627], ["Si", 0.3323, 0.0008, 0.5628], ["Si", 0.1659, 0.168, 0.5645], ["Si", 0.3332, 0.5005, 0.5636], ["Si", 0.5004, 0.8334, 0.5622], ["Si", 0.4989, 0.3342, 0.5637], ["Si", 0.6679, 0.6666, 0.5641], ["Si", 0.8345, 0.0009, 0.5633], ["Si", 0.6673, 0.1684, 0.5625], ["Si", 0.8322, 0.5012, 0.564], ["Si", 0.9977, 0.8337, 0.5646], ["Si", 0.0002, 0.3336, 0.5625], ["C", 0.1667, 0.5, 0.5491], ["C", 0.3333, 0.8333, 0.5491], ["C", 0.1667, 1.0, 0.5491], ["C", 0.3333, 0.3333, 0.5491], ["C", 0.5, 0.6667, 0.5491], ["C", 0.5, 0.1667, 0.5491], ["C", 0.6667, 0.5, 0.5491], ["C", 0.8333, 0.8333, 0.5491], ["C", 0.6667, 1.0, 0.5491], ["C", 0.8333, 0.3333, 0.5491], ["C", 0.0, 0.6667, 0.5491], ["C", 0.0, 0.1667, 0.5491], ["Si", 0.1667, 0.5, 0.5063], ["Si", 0.3333, 0.8333, 0.5063], ["Si", 0.1667, 1.0, 0.5063], ["Si", 0.3333, 0.3333, 0.5063], ["Si", 0.5, 0.6667, 0.5063], ["Si", 0.5, 0.1667, 0.5063], ["Si", 0.6667, 0.5, 0.5063], ["Si", 0.8333, 0.8333, 0.5063], ["Si", 0.6667, 1.0, 0.5063], ["Si", 0.8333, 0.3333, 0.5063], ["Si", 0.0, 0.6667, 0.5063], ["Si", 0.0, 0.1667, 0.5063], ["C", 0.1667, 0.6667, 0.492], ["C", 0.3333, 0.0, 0.492], ["C", 0.1667, 0.1667, 0.492], ["C", 0.3333, 0.5, 0.492], ["C", 0.5, 0.8333, 0.492], ["C", 0.5, 0.3333, 0.492], ["C", 0.6667, 0.6667, 0.492], ["C", 0.8333, 0.0, 0.492], ["C", 0.6667, 0.1667, 0.492], ["C", 0.8333, 0.5, 0.492], ["C", 0.0, 0.8333, 0.492], ["C", 0.0, 0.3333, 0.492], ["Si", 0.1667, 0.6667, 0.4493], ["Si", 0.3333, 0.0, 0.4493], ["Si", 0.1667, 0.1667, 0.4493], ["Si", 0.3333, 0.5, 0.4493], ["Si", 0.5, 0.8333, 0.4493], ["Si", 0.5, 0.3333, 0.4493], ["Si", 0.6667, 0.6667, 0.4493], ["Si", 0.8333, 0.0, 0.4493], ["Si", 0.6667, 0.1667, 0.4493], ["Si", 0.8333, 0.5, 0.4493], ["Si", 0.0, 0.8333, 0.4493], ["Si", 0.0, 0.3333, 0.4493], ["C", 1.0, 0.5, 0.4352], ["C", 0.1667, 0.8333, 0.4352], ["C", 0.0, 0.0, 0.4352], ["C", 0.1667, 0.3333, 0.4352], ["C", 0.3333, 0.6667, 0.4352], ["C", 0.3333, 0.1667, 0.4352], ["C", 0.5, 0.5, 0.4352], ["C", 0.6667, 0.8333, 0.4352], ["C", 0.5, 1.0, 0.4352], ["C", 0.6667, 0.3333, 0.4352], ["C", 0.8333, 0.6667, 0.4352], ["C", 0.8333, 0.1667, 0.4352], ["Si", 1.0, 0.5, 0.3923], ["Si", 0.1667, 0.8333, 0.3923], ["Si", 0.0, 0.0, 0.3923], ["Si", 0.1667, 0.3333, 0.3923], ["Si", 0.3333, 0.6667, 0.3923], ["Si", 0.3333, 0.1667, 0.3923], ["Si", 0.5, 0.5, 0.3923], ["Si", 0.6667, 0.8333, 0.3923], ["Si", 0.5, 1.0, 0.3923], ["Si", 0.6667, 0.3333, 0.3923], ["Si", 0.8333, 0.6667, 0.3923], ["Si", 0.8333, 0.1667, 0.3923], ["C", 0.1667, 0.6667, 0.378], ["C", 0.3333, 0.0, 0.378], ["C", 0.1667, 0.1667, 0.378], ["C", 0.3333, 0.5, 0.378], ["C", 0.5, 0.8333, 0.378], ["C", 0.5, 0.3333, 0.378], ["C", 0.6667, 0.6667, 0.378], ["C", 0.8333, 0.0, 0.378], ["C", 0.6667, 0.1667, 0.378], ["C", 0.8333, 0.5, 0.378], ["C", 0.0, 0.8333, 0.378], ["C", 0.0, 0.3333, 0.378], ["H", 0.1667, 0.6667, 0.3538], ["H", 0.3333, 0.0, 0.3538], ["H", 0.1667, 0.1667, 0.3538], ["H", 0.3333, 0.5, 0.3538], ["H", 0.5, 0.8333, 0.3538], ["H", 0.5, 0.3333, 0.3538], ["H", 0.6667, 0.6667, 0.3538], ["H", 0.8333, 0.0, 0.3538], ["H", 0.6667, 0.1667, 0.3538], ["H", 0.8333, 0.5, 0.3538], ["H", 0.0, 0.8333, 0.3538], ["H", 0.0, 0.3333, 0.3538], ["Si", 0.0007, 0.4964, 0.0016], ["Si", 0.168, 0.8347, 0.0012], ["Si", 0.0042, 0.9986, 0.9975], ["Si", 0.1688, 0.3325, 0.0004], ["Si", 0.3385, 0.6707, 0.0], ["Si", 0.3329, 0.1682, 0.9995], ["Si", 0.4999, 0.4996, 0.9999], ["Si", 0.6702, 0.8352, 0.0008], ["Si", 0.5052, 0.0062, 0.0003], ["Si", 0.6714, 0.3366, 0.9987], ["Si", 0.8286, 0.6582, 0.9989], ["Si", 0.8347, 0.1683, 0.9989], ["C", 0.1694, 0.6673, 0.0139], ["C", 0.335, 0.0022, 0.0138], ["C", 0.167, 0.1658, 0.0141], ["C", 0.3345, 0.5018, 0.0138], ["C", 0.5022, 0.8365, 0.0141], ["C", 0.5015, 0.3339, 0.0133], ["C", 0.6664, 0.6653, 0.0142], ["C", 0.8385, 0.0021, 0.0129], ["C", 0.6702, 0.1702, 0.0146], ["C", 0.8356, 0.499, 0.0147], ["C", 0.9974, 0.8296, 0.013], ["C", 0.0022, 0.3315, 0.0145], ["Si", 0.1673, 0.6668, 0.0571], ["Si", 0.3339, 0.0009, 0.0569], ["Si", 0.1663, 0.1662, 0.0568], ["Si", 0.3336, 0.5004, 0.0569], ["Si", 0.5003, 0.834, 0.057], ["Si", 0.5004, 0.3333, 0.0565], ["Si", 0.6668, 0.6662, 0.0569], ["Si", 0.8349, 0.0008, 0.0563], ["Si", 0.6675, 0.1677, 0.0569], ["Si", 0.8333, 0.4996, 0.0571], ["Si", 0.9989, 0.8326, 0.0564], ["Si", 0.9999, 0.3324, 0.0571], ["C", 0.1667, 0.5, 0.0711], ["C", 0.3333, 0.8333, 0.0711], ["C", 0.1667, 1.0, 0.0711], ["C", 0.3333, 0.3333, 0.0711], ["C", 0.5, 0.6667, 0.0711], ["C", 0.5, 0.1667, 0.0711], ["C", 0.6667, 0.5, 0.0711], ["C", 0.8333, 0.8333, 0.0711], ["C", 0.6667, 1.0, 0.0711], ["C", 0.8333, 0.3333, 0.0711], ["C", 0.0, 0.6667, 0.0711], ["C", 0.0, 0.1667, 0.0711], ["Si", 0.1667, 0.5, 0.114], ["Si", 0.3333, 0.8333, 0.114], ["Si", 0.1667, 1.0, 0.114], ["Si", 0.3333, 0.3333, 0.114], ["Si", 0.5, 0.6667, 0.114], ["Si", 0.5, 0.1667, 0.114], ["Si", 0.6667, 0.5, 0.114], ["Si", 0.8333, 0.8333, 0.114], ["Si", 0.6667, 1.0, 0.114], ["Si", 0.8333, 0.3333, 0.114], ["Si", 0.0, 0.6667, 0.114], ["Si", 0.0, 0.1667, 0.114], ["C", 0.1667, 0.6667, 0.1282], ["C", 0.3333, 0.0, 0.1282], ["C", 0.1667, 0.1667, 0.1282], ["C", 0.3333, 0.5, 0.1282], ["C", 0.5, 0.8333, 0.1282], ["C", 0.5, 0.3333, 0.1282], ["C", 0.6667, 0.6667, 0.1282], ["C", 0.8333, 0.0, 0.1282], ["C", 0.6667, 0.1667, 0.1282], ["C", 0.8333, 0.5, 0.1282], ["C", 0.0, 0.8333, 0.1282], ["C", 0.0, 0.3333, 0.1282], ["Si", 0.1667, 0.6667, 0.171], ["Si", 0.3333, 0.0, 0.171], ["Si", 0.1667, 0.1667, 0.171], ["Si", 0.3333, 0.5, 0.171], ["Si", 0.5, 0.8333, 0.171], ["Si", 0.5, 0.3333, 0.171], ["Si", 0.6667, 0.6667, 0.171], ["Si", 0.8333, 0.0, 0.171], ["Si", 0.6667, 0.1667, 0.171], ["Si", 0.8333, 0.5, 0.171], ["Si", 0.0, 0.8333, 0.171], ["Si", 0.0, 0.3333, 0.171], ["C", 1.0, 0.5, 0.1851], ["C", 0.1667, 0.8333, 0.1851], ["C", 0.0, 0.0, 0.1851], ["C", 0.1667, 0.3333, 0.1851], ["C", 0.3333, 0.6667, 0.1851], ["C", 0.3333, 0.1667, 0.1851], ["C", 0.5, 0.5, 0.1851], ["C", 0.6667, 0.8333, 0.1851], ["C", 0.5, 1.0, 0.1851], ["C", 0.6667, 0.3333, 0.1851], ["C", 0.8333, 0.6667, 0.1851], ["C", 0.8333, 0.1667, 0.1851], ["Si", 1.0, 0.5, 0.2279], ["Si", 0.1667, 0.8333, 0.2279], ["Si", 0.0, 0.0, 0.2279], ["Si", 0.1667, 0.3333, 0.2279], ["Si", 0.3333, 0.6667, 0.2279], ["Si", 0.3333, 0.1667, 0.2279], ["Si", 0.5, 0.5, 0.2279], ["Si", 0.6667, 0.8333, 0.2279], ["Si", 0.5, 1.0, 0.2279], ["Si", 0.6667, 0.3333, 0.2279], ["Si", 0.8333, 0.6667, 0.2279], ["Si", 0.8333, 0.1667, 0.2279], ["C", 0.1667, 0.6667, 0.2422], ["C", 0.3333, 0.0, 0.2422], ["C", 0.1667, 0.1667, 0.2422], ["C", 0.3333, 0.5, 0.2422], ["C", 0.5, 0.8333, 0.2422], ["C", 0.5, 0.3333, 0.2422], ["C", 0.6667, 0.6667, 0.2422], ["C", 0.8333, 0.0, 0.2422], ["C", 0.6667, 0.1667, 0.2422], ["C", 0.8333, 0.5, 0.2422], ["C", 0.0, 0.8333, 0.2422], ["C", 0.0, 0.3333, 0.2422], ["H", 0.1667, 0.6667, 0.2664], ["H", 0.3333, 0.0, 0.2664], ["H", 0.1667, 0.1667, 0.2664], ["H", 0.3333, 0.5, 0.2664], ["H", 0.5, 0.8333, 0.2664], ["H", 0.5, 0.3333, 0.2664], ["H", 0.6667, 0.6667, 0.2664], ["H", 0.8333, 0.0, 0.2664], ["H", 0.6667, 0.1667, 0.2664], ["H", 0.8333, 0.5, 0.2664], ["H", 0.0, 0.8333, 0.2664], ["H", 0.0, 0.3333, 0.2664], ["O", 0.1225, 0.316, 0.8475], ["O", 0.7193, 0.245, 0.8569], ["O", 0.0353, 0.9513, 0.8951], ["Hf", 0.8298, 0.6115, 0.8121], ["Si", 0.4746, 0.3242, 0.8124], ["Si", 0.3468, 0.713, 0.692], ["O", 0.3951, 0.4235, 0.8041], ["O", 0.028, 0.4959, 0.8602], ["Hf", 0.5303, 0.217, 0.8823], ["Hf", 0.9048, 0.3206, 0.8345], ["Si", 0.0476, 0.4368, 0.6809], ["O", 0.5231, 0.985, 0.7489], ["O", 0.3438, 0.6805, 0.9611], ["O", 0.6941, 0.7033, 0.8211], ["O", 0.4875, 0.7142, 0.7081], ["O", 0.7774, 0.5799, 0.8593], ["O", 0.6406, 0.1428, 0.9117], ["O", 0.3547, 0.6978, 0.6557], ["N", 0.0258, 0.7564, 0.8358], ["Hf", 0.1526, 0.6264, 0.7917], ["Hf", 0.6868, 0.0251, 0.8752], ["O", 0.2077, 0.5296, 0.762], ["N", 0.8299, 0.6606, 0.6648], ["Hf", 0.6458, 0.8952, 0.7437], ["Hf", 0.1578, 0.976, 0.9296], ["Hf", 0.8553, 0.079, 0.6897], ["O", 0.024, 0.2947, 0.703], ["O", 0.6606, 0.8274, 0.9644], ["O", 0.1077, 0.9443, 0.7261], ["O", 0.842, 0.1018, 0.84], ["N", 0.6807, 0.3374, 0.9596], ["O", 0.9405, 0.5002, 0.8026], ["Hf", 0.4775, 0.6468, 0.8113], ["Si", 0.7241, 0.4966, 0.935], ["Hf", 0.0185, 0.1007, 0.8726], ["O", 0.1488, 0.3786, 0.6566], ["O", 0.639, 0.4184, 0.8006], ["N", 0.9354, 0.815, 0.7824], ["Hf", 0.2026, 0.387, 0.7309], ["Hf", 0.0122, 0.2899, 0.9321], ["O", 0.5257, 0.0321, 0.9635], ["O", 0.0247, 0.9946, 0.9607], ["O", 0.1743, 0.8347, 0.9637], ["O", 0.1554, 0.8473, 0.6565], ["N", 0.0665, 0.0517, 0.8263], ["Si", 0.4984, 0.0116, 0.714], ["O", 0.1211, 0.4898, 0.9116], ["O", 0.372, 0.5116, 0.9101], ["O", 0.8596, 0.5263, 0.913], ["Hf", 0.1794, 0.2518, 0.8047], ["O", 0.0135, 0.4941, 0.9643], ["O", 0.5386, 0.8485, 0.8354], ["O", 0.908, 0.4545, 0.6984], ["O", 0.8019, 0.9957, 0.78], ["O", 0.6728, 0.5054, 0.7071], ["O", 0.5449, 0.7318, 0.7716], ["Hf", 0.495, 0.3334, 0.6884], ["O", 0.8858, 0.1508, 0.8974], ["O", 0.5662, 0.3799, 0.9133], ["N", 0.1062, 0.2113, 0.7604], ["O", 0.3196, 0.1687, 0.9622], ["Si", 0.018, 0.8067, 0.7489], ["O", 0.8038, 0.624, 0.9627], ["O", 0.8072, 0.8949, 0.8641], ["Hf", 0.1593, 0.6552, 0.9398], ["O", 0.6771, 0.8391, 0.6558], ["O", 0.955, 0.2692, 0.7936], ["O", 0.1725, 0.3306, 0.9628], ["Si", 0.6695, 0.1748, 0.948], ["Si", 0.3933, 0.8539, 0.847], ["O", 0.302, 0.8529, 0.8172], ["O", 0.4724, 0.0067, 0.8659], ["O", 0.0293, 0.5264, 0.6527], ["O", 0.3601, 0.3653, 0.7143], ["Hf", 0.2509, 0.5193, 0.8712], ["O", 0.1983, 0.5577, 0.701], ["O", 0.7783, 0.8691, 0.7124], ["O", 0.4737, 0.2966, 0.8484], ["O", 0.2997, 0.7267, 0.8716], ["O", 0.6365, 0.3247, 0.6576], ["O", 0.8311, 0.1223, 0.7356], ["O", 0.3299, 0.1713, 0.8001], ["O", 0.9251, 0.6736, 0.7261], ["Hf", 0.3566, 0.3266, 0.9295], ["O", 0.5053, 0.504, 0.6587], ["O", 0.4628, 0.5764, 0.8569], ["O", 0.3356, 0.1356, 0.9059], ["O", 0.6372, 0.0193, 0.697], ["Hf", 0.8494, 0.92, 0.8164], ["O", 0.8376, 0.1877, 0.6552], ["Si", 0.8478, 0.5676, 0.6964], ["Hf", 0.1467, 0.9188, 0.8083], ["Hf", 0.6668, 0.6828, 0.8724], ["O", 0.3269, 0.163, 0.6595], ["O", 0.1476, 0.7908, 0.7679], ["Hf", 0.235, 0.9779, 0.6909], ["O", 0.1308, 0.7791, 0.9093], ["O", 0.4531, 0.1384, 0.7084], ["O", 0.1523, 0.2372, 0.9084], ["O", 0.6817, 0.6398, 0.9163], ["O", 0.5899, 0.8263, 0.8989], ["O", 0.9829, 0.0268, 0.6606], ["O", 0.268, 0.583, 0.8218], ["Hf", 0.5343, 0.6906, 0.9339], ["Hf", 0.9844, 0.6437, 0.8768], ["N", 0.3423, 0.8669, 0.7003], ["Si", 0.9277, 0.1574, 0.7658], ["Hf", 0.6623, 0.694, 0.686], ["N", 0.8277, 0.1807, 0.9599], ["O", 0.4877, 0.4957, 0.9623]]}, "structure_after_r2scan": {"lattice_angstrom": [[9.228, 5.328, 0.0], [-9.228, 5.328, 0.0], [0.0, 0.0, 44.183]], "sites_fractional": [["Si", 0.0024, 0.5032, 0.6176], ["Si", 0.1605, 0.8327, 0.6201], ["Si", 0.9951, 0.0051, 0.624], ["Si", 0.1612, 0.3416, 0.6216], ["Si", 0.3321, 0.6699, 0.6199], ["Si", 0.329, 0.1685, 0.6217], ["Si", 0.4978, 0.5008, 0.6211], ["Si", 0.6705, 0.8356, 0.6194], ["Si", 0.4997, 0.0017, 0.6125], ["Si", 0.6613, 0.3338, 0.6215], ["Si", 0.8347, 0.6644, 0.6252], ["Si", 0.8344, 0.1713, 0.6191], ["C", 0.1686, 0.6726, 0.6048], ["C", 0.331, 0.0017, 0.6068], ["C", 0.1638, 0.1705, 0.6085], ["C", 0.333, 0.5033, 0.6066], ["C", 0.5014, 0.8351, 0.6057], ["C", 0.4954, 0.3333, 0.6065], ["C", 0.6675, 0.666, 0.6073], ["C", 0.8328, 0.0033, 0.6059], ["C", 0.6654, 0.1696, 0.6059], ["C", 0.831, 0.4998, 0.6072], ["C", 0.9953, 0.8358, 0.608], ["C", 0.9976, 0.3352, 0.6041], ["Si", 0.1669, 0.6676, 0.5629], ["Si", 0.3324, 0.0003, 0.5627], ["Si", 0.1659, 0.1676, 0.5646], ["Si", 0.3329, 0.4999, 0.5638], ["Si", 0.5004, 0.8331, 0.5624], ["Si", 0.4988, 0.3337, 0.5638], ["Si", 0.6678, 0.6662, 0.5642], ["Si", 0.8344, 0.0004, 0.5635], ["Si", 0.6672, 0.1678, 0.5625], ["Si", 0.8323, 0.5005, 0.5641], ["Si", 0.9976, 0.8331, 0.5646], ["Si", 0.9999, 0.3332, 0.5627], ["C", 0.1667, 0.5, 0.5491], ["C", 0.3333, 0.8333, 0.5491], ["C", 0.1667, 1.0, 0.5491], ["C", 0.3333, 0.3333, 0.5491], ["C", 0.5, 0.6667, 0.5491], ["C", 0.5, 0.1667, 0.5491], ["C", 0.6667, 0.5, 0.5491], ["C", 0.8333, 0.8333, 0.5491], ["C", 0.6667, 1.0, 0.5491], ["C", 0.8333, 0.3333, 0.5491], ["C", 0.0, 0.6667, 0.5491], ["C", 0.0, 0.1667, 0.5491], ["Si", 0.1667, 0.5, 0.5063], ["Si", 0.3333, 0.8333, 0.5063], ["Si", 0.1667, 1.0, 0.5063], ["Si", 0.3333, 0.3333, 0.5063], ["Si", 0.5, 0.6667, 0.5063], ["Si", 0.5, 0.1667, 0.5063], ["Si", 0.6667, 0.5, 0.5063], ["Si", 0.8333, 0.8333, 0.5063], ["Si", 0.6667, 1.0, 0.5063], ["Si", 0.8333, 0.3333, 0.5063], ["Si", 0.0, 0.6667, 0.5063], ["Si", 0.0, 0.1667, 0.5063], ["C", 0.1667, 0.6667, 0.492], ["C", 0.3333, 0.0, 0.492], ["C", 0.1667, 0.1667, 0.492], ["C", 0.3333, 0.5, 0.492], ["C", 0.5, 0.8333, 0.492], ["C", 0.5, 0.3333, 0.492], ["C", 0.6667, 0.6667, 0.492], ["C", 0.8333, 0.0, 0.492], ["C", 0.6667, 0.1667, 0.492], ["C", 0.8333, 0.5, 0.492], ["C", 0.0, 0.8333, 0.492], ["C", 0.0, 0.3333, 0.492], ["Si", 0.1667, 0.6667, 0.4493], ["Si", 0.3333, 0.0, 0.4493], ["Si", 0.1667, 0.1667, 0.4493], ["Si", 0.3333, 0.5, 0.4493], ["Si", 0.5, 0.8333, 0.4493], ["Si", 0.5, 0.3333, 0.4493], ["Si", 0.6667, 0.6667, 0.4493], ["Si", 0.8333, 0.0, 0.4493], ["Si", 0.6667, 0.1667, 0.4493], ["Si", 0.8333, 0.5, 0.4493], ["Si", 0.0, 0.8333, 0.4493], ["Si", 0.0, 0.3333, 0.4493], ["C", 1.0, 0.5, 0.4352], ["C", 0.1667, 0.8333, 0.4352], ["C", 0.0, 0.0, 0.4352], ["C", 0.1667, 0.3333, 0.4352], ["C", 0.3333, 0.6667, 0.4352], ["C", 0.3333, 0.1667, 0.4352], ["C", 0.5, 0.5, 0.4352], ["C", 0.6667, 0.8333, 0.4352], ["C", 0.5, 1.0, 0.4352], ["C", 0.6667, 0.3333, 0.4352], ["C", 0.8333, 0.6667, 0.4352], ["C", 0.8333, 0.1667, 0.4352], ["Si", 1.0, 0.5, 0.3923], ["Si", 0.1667, 0.8333, 0.3923], ["Si", 0.0, 0.0, 0.3923], ["Si", 0.1667, 0.3333, 0.3923], ["Si", 0.3333, 0.6667, 0.3923], ["Si", 0.3333, 0.1667, 0.3923], ["Si", 0.5, 0.5, 0.3923], ["Si", 0.6667, 0.8333, 0.3923], ["Si", 0.5, 1.0, 0.3923], ["Si", 0.6667, 0.3333, 0.3923], ["Si", 0.8333, 0.6667, 0.3923], ["Si", 0.8333, 0.1667, 0.3923], ["C", 0.1667, 0.6667, 0.378], ["C", 0.3333, 0.0, 0.378], ["C", 0.1667, 0.1667, 0.378], ["C", 0.3333, 0.5, 0.378], ["C", 0.5, 0.8333, 0.378], ["C", 0.5, 0.3333, 0.378], ["C", 0.6667, 0.6667, 0.378], ["C", 0.8333, 0.0, 0.378], ["C", 0.6667, 0.1667, 0.378], ["C", 0.8333, 0.5, 0.378], ["C", 0.0, 0.8333, 0.378], ["C", 0.0, 0.3333, 0.378], ["H", 0.1667, 0.6667, 0.3538], ["H", 0.3333, 0.0, 0.3538], ["H", 0.1667, 0.1667, 0.3538], ["H", 0.3333, 0.5, 0.3538], ["H", 0.5, 0.8333, 0.3538], ["H", 0.5, 0.3333, 0.3538], ["H", 0.6667, 0.6667, 0.3538], ["H", 0.8333, 0.0, 0.3538], ["H", 0.6667, 0.1667, 0.3538], ["H", 0.8333, 0.5, 0.3538], ["H", 0.0, 0.8333, 0.3538], ["H", 0.0, 0.3333, 0.3538], ["Si", 0.0001, 0.4948, 0.0019], ["Si", 0.1673, 0.8304, 0.001], ["Si", 0.0037, 0.9949, 0.9975], ["Si", 0.1673, 0.3289, 0.0005], ["Si", 0.3379, 0.6671, 0.0001], ["Si", 0.3317, 0.1641, 0.9998], ["Si", 0.4989, 0.4952, 0.0], ["Si", 0.6688, 0.8314, 0.0005], ["Si", 0.5046, 0.0029, 0.0005], ["Si", 0.6703, 0.3332, 0.9988], ["Si", 0.8281, 0.655, 0.9989], ["Si", 0.8344, 0.1655, 0.999], ["C", 0.1696, 0.6647, 0.0142], ["C", 0.3341, 0.9986, 0.0138], ["C", 0.1662, 0.1627, 0.0143], ["C", 0.3339, 0.4986, 0.0137], ["C", 0.5018, 0.8338, 0.014], ["C", 0.5008, 0.3305, 0.0134], ["C", 0.6659, 0.6625, 0.014], ["C", 0.8374, 0.9987, 0.0126], ["C", 0.6695, 0.1673, 0.0147], ["C", 0.8346, 0.4963, 0.0149], ["C", 0.9972, 0.8265, 0.0129], ["C", 0.0015, 0.3294, 0.0146], ["Si", 0.1674, 0.6665, 0.0571], ["Si", 0.3336, 0.0001, 0.0568], ["Si", 0.166, 0.1656, 0.0568], ["Si", 0.3334, 0.4999, 0.0569], ["Si", 0.5001, 0.8335, 0.0569], ["Si", 0.5002, 0.3328, 0.0565], ["Si", 0.6666, 0.6656, 0.0567], ["Si", 0.8347, 0.0001, 0.0561], ["Si", 0.6675, 0.1673, 0.0569], ["Si", 0.8331, 0.4991, 0.0571], ["Si", 0.9987, 0.8319, 0.0563], ["Si", 0.9998, 0.3319, 0.0571], ["C", 0.1667, 0.5, 0.0711], ["C", 0.3333, 0.8333, 0.0711], ["C", 0.1667, 1.0, 0.0711], ["C", 0.3333, 0.3333, 0.0711], ["C", 0.5, 0.6667, 0.0711], ["C", 0.5, 0.1667, 0.0711], ["C", 0.6667, 0.5, 0.0711], ["C", 0.8333, 0.8333, 0.0711], ["C", 0.6667, 1.0, 0.0711], ["C", 0.8333, 0.3333, 0.0711], ["C", 0.0, 0.6667, 0.0711], ["C", 0.0, 0.1667, 0.0711], ["Si", 0.1667, 0.5, 0.114], ["Si", 0.3333, 0.8333, 0.114], ["Si", 0.1667, 1.0, 0.114], ["Si", 0.3333, 0.3333, 0.114], ["Si", 0.5, 0.6667, 0.114], ["Si", 0.5, 0.1667, 0.114], ["Si", 0.6667, 0.5, 0.114], ["Si", 0.8333, 0.8333, 0.114], ["Si", 0.6667, 1.0, 0.114], ["Si", 0.8333, 0.3333, 0.114], ["Si", 0.0, 0.6667, 0.114], ["Si", 0.0, 0.1667, 0.114], ["C", 0.1667, 0.6667, 0.1282], ["C", 0.3333, 0.0, 0.1282], ["C", 0.1667, 0.1667, 0.1282], ["C", 0.3333, 0.5, 0.1282], ["C", 0.5, 0.8333, 0.1282], ["C", 0.5, 0.3333, 0.1282], ["C", 0.6667, 0.6667, 0.1282], ["C", 0.8333, 0.0, 0.1282], ["C", 0.6667, 0.1667, 0.1282], ["C", 0.8333, 0.5, 0.1282], ["C", 0.0, 0.8333, 0.1282], ["C", 0.0, 0.3333, 0.1282], ["Si", 0.1667, 0.6667, 0.171], ["Si", 0.3333, 0.0, 0.171], ["Si", 0.1667, 0.1667, 0.171], ["Si", 0.3333, 0.5, 0.171], ["Si", 0.5, 0.8333, 0.171], ["Si", 0.5, 0.3333, 0.171], ["Si", 0.6667, 0.6667, 0.171], ["Si", 0.8333, 0.0, 0.171], ["Si", 0.6667, 0.1667, 0.171], ["Si", 0.8333, 0.5, 0.171], ["Si", 0.0, 0.8333, 0.171], ["Si", 0.0, 0.3333, 0.171], ["C", 1.0, 0.5, 0.1851], ["C", 0.1667, 0.8333, 0.1851], ["C", 0.0, 0.0, 0.1851], ["C", 0.1667, 0.3333, 0.1851], ["C", 0.3333, 0.6667, 0.1851], ["C", 0.3333, 0.1667, 0.1851], ["C", 0.5, 0.5, 0.1851], ["C", 0.6667, 0.8333, 0.1851], ["C", 0.5, 1.0, 0.1851], ["C", 0.6667, 0.3333, 0.1851], ["C", 0.8333, 0.6667, 0.1851], ["C", 0.8333, 0.1667, 0.1851], ["Si", 1.0, 0.5, 0.2279], ["Si", 0.1667, 0.8333, 0.2279], ["Si", 0.0, 0.0, 0.2279], ["Si", 0.1667, 0.3333, 0.2279], ["Si", 0.3333, 0.6667, 0.2279], ["Si", 0.3333, 0.1667, 0.2279], ["Si", 0.5, 0.5, 0.2279], ["Si", 0.6667, 0.8333, 0.2279], ["Si", 0.5, 1.0, 0.2279], ["Si", 0.6667, 0.3333, 0.2279], ["Si", 0.8333, 0.6667, 0.2279], ["Si", 0.8333, 0.1667, 0.2279], ["C", 0.1667, 0.6667, 0.2422], ["C", 0.3333, 0.0, 0.2422], ["C", 0.1667, 0.1667, 0.2422], ["C", 0.3333, 0.5, 0.2422], ["C", 0.5, 0.8333, 0.2422], ["C", 0.5, 0.3333, 0.2422], ["C", 0.6667, 0.6667, 0.2422], ["C", 0.8333, 0.0, 0.2422], ["C", 0.6667, 0.1667, 0.2422], ["C", 0.8333, 0.5, 0.2422], ["C", 0.0, 0.8333, 0.2422], ["C", 0.0, 0.3333, 0.2422], ["H", 0.1667, 0.6667, 0.2664], ["H", 0.3333, 0.0, 0.2664], ["H", 0.1667, 0.1667, 0.2664], ["H", 0.3333, 0.5, 0.2664], ["H", 0.5, 0.8333, 0.2664], ["H", 0.5, 0.3333, 0.2664], ["H", 0.6667, 0.6667, 0.2664], ["H", 0.8333, 0.0, 0.2664], ["H", 0.6667, 0.1667, 0.2664], ["H", 0.8333, 0.5, 0.2664], ["H", 0.0, 0.8333, 0.2664], ["H", 0.0, 0.3333, 0.2664], ["O", 0.1189, 0.2935, 0.8481], ["O", 0.7177, 0.2278, 0.857], ["O", 0.0303, 0.9282, 0.8953], ["Hf", 0.8243, 0.5884, 0.8123], ["Si", 0.467, 0.2964, 0.812], ["Si", 0.3418, 0.7021, 0.6924], ["O", 0.3892, 0.3977, 0.8037], ["O", 0.0245, 0.4762, 0.8604], ["Hf", 0.5282, 0.1977, 0.8824], ["Hf", 0.9015, 0.3005, 0.8348], ["Si", 0.0443, 0.4244, 0.6806], ["O", 0.5219, 0.9738, 0.7492], ["O", 0.3427, 0.6716, 0.9612], ["O", 0.6891, 0.6801, 0.8212], ["O", 0.4829, 0.7034, 0.7084], ["O", 0.776, 0.5615, 0.8595], ["O", 0.6428, 0.1319, 0.9119], ["O", 0.3531, 0.6908, 0.656], ["N", 0.0214, 0.7331, 0.8351], ["Hf", 0.1484, 0.6062, 0.7928], ["Hf", 0.686, 0.0062, 0.8756], ["O", 0.206, 0.5105, 0.7631], ["N", 0.8272, 0.6518, 0.6645], ["Hf", 0.6408, 0.8799, 0.744], ["Hf", 0.1551, 0.9629, 0.93], ["Hf", 0.8485, 0.0669, 0.6894], ["O", 0.0193, 0.2825, 0.7031], ["O", 0.6571, 0.8188, 0.9641], ["O", 0.1055, 0.9268, 0.7269], ["O", 0.8353, 0.0799, 0.8399], ["N", 0.6777, 0.3306, 0.9594], ["O", 0.9352, 0.4748, 0.8032], ["Hf", 0.4726, 0.6206, 0.8111], ["Si", 0.7236, 0.4898, 0.9349], ["Hf", 0.0153, 0.0771, 0.8723], ["O", 0.1453, 0.3681, 0.6569], ["O", 0.6328, 0.3928, 0.8009], ["N", 0.93, 0.7926, 0.7825], ["Hf", 0.1987, 0.3725, 0.7306], ["Hf", 0.0115, 0.2706, 0.9318], ["O", 0.5258, 0.0275, 0.9637], ["O", 0.0238, 0.9899, 0.9608], ["O", 0.1725, 0.8239, 0.9634], ["O", 0.1563, 0.8429, 0.6565], ["N", 0.0603, 0.0302, 0.8257], ["Si", 0.4948, 0.0005, 0.7143], ["O", 0.1165, 0.4709, 0.9121], ["O", 0.3689, 0.4962, 0.9106], ["O", 0.8607, 0.5173, 0.9135], ["Hf", 0.1715, 0.232, 0.8043], ["O", 0.0115, 0.4939, 0.965], ["O", 0.5346, 0.8223, 0.8352], ["O", 0.9008, 0.4387, 0.6972], ["O", 0.8013, 0.9786, 0.7794], ["O", 0.6701, 0.4961, 0.7067], ["O", 0.5456, 0.7177, 0.7724], ["Hf", 0.4927, 0.3226, 0.6881], ["O", 0.884, 0.1281, 0.8975], ["O", 0.5646, 0.3645, 0.9123], ["N", 0.104, 0.1924, 0.7589], ["O", 0.319, 0.1613, 0.9625], ["Si", 0.0139, 0.7862, 0.749], ["O", 0.8027, 0.6174, 0.9629], ["O", 0.8066, 0.8737, 0.8637], ["Hf", 0.1583, 0.6421, 0.9394], ["O", 0.6782, 0.8342, 0.6563], ["O", 0.9609, 0.2469, 0.7944], ["O", 0.1682, 0.3225, 0.9631], ["Si", 0.6697, 0.1686, 0.9481], ["Si", 0.3929, 0.8325, 0.847], ["O", 0.298, 0.8293, 0.8175], ["O", 0.4733, 0.9851, 0.8659], ["O", 0.0339, 0.5224, 0.6531], ["O", 0.3589, 0.3556, 0.7141], ["Hf", 0.2475, 0.4984, 0.8714], ["O", 0.1938, 0.5462, 0.7014], ["O", 0.7735, 0.8562, 0.7127], ["O", 0.464, 0.2688, 0.8481], ["O", 0.2983, 0.7056, 0.8716], ["O", 0.6359, 0.3179, 0.6575], ["O", 0.8264, 0.1089, 0.7356], ["O", 0.3228, 0.1445, 0.7997], ["O", 0.9235, 0.6566, 0.7254], ["Hf", 0.3586, 0.3125, 0.9292], ["O", 0.502, 0.4967, 0.6588], ["O", 0.4584, 0.5519, 0.8569], ["O", 0.3352, 0.1159, 0.9062], ["O", 0.6322, 0.0092, 0.6966], ["Hf", 0.8428, 0.8986, 0.816], ["O", 0.8371, 0.1825, 0.6555], ["Si", 0.8438, 0.5549, 0.6954], ["Hf", 0.1423, 0.8976, 0.8079], ["Hf", 0.6629, 0.6626, 0.8724], ["O", 0.3259, 0.1569, 0.6595], ["O", 0.1418, 0.7669, 0.768], ["Hf", 0.2323, 0.9684, 0.6913], ["O", 0.1334, 0.7661, 0.9087], ["O", 0.4501, 0.1274, 0.7085], ["O", 0.1517, 0.2141, 0.9089], ["O", 0.6789, 0.6221, 0.9167], ["O", 0.59, 0.8068, 0.8985], ["O", 0.981, 0.0183, 0.6608], ["O", 0.2636, 0.5581, 0.8221], ["Hf", 0.5314, 0.6768, 0.9345], ["Hf", 0.9847, 0.6275, 0.877], ["N", 0.3374, 0.8555, 0.7013], ["Si", 0.9267, 0.1395, 0.7651], ["Hf", 0.6587, 0.6836, 0.6857], ["N", 0.8281, 0.1761, 0.96], ["O", 0.4867, 0.4861, 0.9623]]}, "definitions": "The barrier for holes is the channel's valence edge less the insulator's, and that for electrons is the insulator's conduction edge less the channel's. By our own rule, the glass's valence edge passes over one filled level for every 20 anions, which in oxides usually puts it 0.2 to 0.7 eV under the highest, and with nitrogen can put it further. Its conduction edge passes over up to as many empty levels that are spread over fewer than ten atoms.", "run_times": ["r²SCAN and HSE06 on the channel's crystal (8 atoms): 8 s on 16 vCPUs (Intel Xeon).", "melt, quench and vibrations of the glass with PET-MAD, 6 runs (105 atoms): 1,782 to 2,301 s each on 4 vCPUs (AMD EPYC).", "r²SCAN relaxation of the glass in the DFT code, 6 runs (105 atoms): 285 to 646 s each on 16 vCPUs (Intel Xeon).", "levels of the glass in the DFT code, once with HSE06 and twice with dielectric-dependent PBE0, 6 runs (105 atoms): 601 to 1,326 s each on 16 vCPUs (Intel Xeon).", "melt and quench of the insulator on the channel with PET-MAD, 10 runs (278 atoms): 1,133 to 2,535 s each on 16 vCPUs (AMD EPYC).", "r²SCAN relaxation of the stack in the DFT code, 10 runs (374 atoms): 211 to 961 s each on 16 vCPUs (Intel Xeon)."]}